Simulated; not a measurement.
{"formula": "SiC", "crystal": "4H-SiC", "space_group": "P6_3mc", "property": "how much a point defect lowers the lattice thermal conductivity", "of": {"defect": "Ag on Si's site", "site": "2b (0.3333, 0.6667, 0.25)", "charge": -1, "unpaired_electrons": 2, "guest's_distance_from_that_site_in_r²SCAN_Å": 0.04, "masses_amu": {"Ag": 107.9, "Si": 28.1}, "1e20_per_cm3_as_percent_of_the_atoms": 0.1}, "series": ["Defects on Si's site in 4H-SiC, at a charge of −1, as scatterers of heat", "Ag on Si's site in 4H-SiC, at each charge, as a scatterer of heat", "Ag on Si's site in different crystals, at a charge of −1, as a scatterer of heat"], "method": {"programs": "VASP 6.6.1 for the forces, phono3py 4.13 for three-phonon scattering and the Boltzmann equation, FourPhonon 1.3 for four-phonon scattering, and our own scripts for the sum over the three lowest branches, isotope scattering (by Tamura's formula), relaxations, force constants and T-matrix", "steps": ["The defect's spin and starting structure were taken from a separate search of ours in VASP, among several structures. By that search's energies in r²SCAN, set against HSE06's band edges, this is its stable charge for Fermi levels from 1.69 to 2.24 eV above the valence-band top, in a gap of 3.14 eV.", "It was relaxed in r²SCAN in supercells of 72 and 256 sites, and from r²SCAN's structure in HSE06 and in PBEsol in 72, each at that method's own lattice constants, in a uniform background charge, with its spin held. Since one k-point can distort a defect in the small supercell, r²SCAN relaxed it there with 3 symmetric ones, and the force that one alone then leaves was taken out of the other two methods' relaxations. Its distances and stretching constants are given for the large supercell in r²SCAN, and for the small one in the other two. ", "In each of those, force constants were calculated for the guest and its first neighbours, and for any far-moved or spin-bearing atoms and their neighbours, by moves of ±0.02 Å, with symmetry used for equivalent atoms. In r²SCAN's small supercell that was done for the nearest 17 atoms, out to about the second neighbours, and every method takes the outer ones' part from there. HSE06 and PBEsol take the change from the small supercell to the large one from r²SCAN. Further out, to about 8 Å, the change in the force constants comes from the defect's strain and the pure crystal's third-order constants.", "Each phonon's rate of scattering is the T-matrix's, which holds to all orders for one defect in an endless crystal (after Mingo and others, 2010). It's averaged over the defect's orientations, multiplied by the concentration, and added to the phonon's other rates. A rate that is given for a frequency is a weighted mean over the phonons within about 12% of it, each scaled to it as the fourth power (or within about 20% and as the square, for the pure crystal's). So near a sharp resonance it can be far from the rate at that very frequency. Mass and bonds interfere, so their separate parts don't add up to the whole. A resonance here is a frequency at which one scattering channel's phase shift rises through an odd multiple of π/2, where that channel scatters as strongly as it can. It may be sharp or very broad, and is counted only if the shift goes on by at least 0.1π before it falls back. The shifts are found with the crystal's spectrum smoothed over about 0.2% of its highest frequency, so a resonance that needs a sharper feature of that spectrum, such as a flat band's edge, isn't counted. In 200 tests on coarser grids of frequencies and wavevectors, 96% gave the same result within 3%. In the others the lowest resonance moved by up to 60%, or was found on only one grid.", "The pure crystal was relaxed in each method, at 0 K and with no thermal expansion. HSE06's was relaxed in r²SCAN with the hybrid's change in the forces and stress added, as found in a supercell of 72 atoms.", "Its harmonic force constants come from moving each atom by ±0.02 Å, in r²SCAN in a supercell of 256 atoms. HSE06's and PBEsol's are those, plus the method's own difference from r²SCAN in 72 atoms. Each supercell has one k-point, away from Γ, and a cutoff of 420 eV. The dipoles' long-range part has VASP's Born charges in PBEsol, and the electronic permittivity in r²SCAN from our DFT code. It's multiplied by 1.02 in HSE06 and 0.92 in PBEsol, as fitted to their distant force constants.", "Its third- and fourth-order constants were fitted to the forces in small, randomly shaken supercells, in r²SCAN and in PBEsol. HSE06 has no fit of its own. It takes r²SCAN's, with the third order multiplied by 1.03, the ratio of the two methods' cubic forces in one shaken supercell.", "The conductivity is the lattice's alone, with three-phonon, four-phonon and natural isotope scattering, and is a mean over directions unless one is named. Relaxation times were summed over a mesh of 3,703 wavevectors, except in the three lowest branches, which our own script summed over 6,000 distinct ones that crowd towards Γ. There the three- and four-phonon rates are interpolated, with the three-phonon ones near Γ calculated on meshes two and four times as fine. For longer waves than were calculated, both are taken to fall as the square of the frequency. What the full solution of the Boltzmann equation adds to the relaxation times' result was taken from a mesh of 1,125 wavevectors, and the tunnelling between branches was added."], "known_error": "This method missed our pass mark against measurements at 300 K. For 11 impurities that give few free carriers, r²SCAN's added thermal resistivity is typically off by a factor of 1.6, either way, where the mark was 1.5. The worst three are off by 2.5 to 3, and the conductivity itself typically by 22%. Of 21 pairs of their samples that differ clearly, 15 are in the right order. A twelfth impurity gave no result. It's much worse for dopants that give free carriers. For five in Si, 3C-SiC and GaN, the measured added resistivity is typically four times r²SCAN's, and can be far more, probably because the carriers' own scattering is left out. So these values aren't those of a crystal with that many free carriers. The change in the force constants is cut off beyond the nearest atoms, in every method alike. Against r²SCAN's own forces for a frozen sound wave, on ten dopants, that put the bonds' part of the scattering off by about 10% in the middle of the acoustic band, and by a typical factor of 1.5 (2.7 at worst) at the lowest frequencies tested, either way. Against published calculations of 12 defects, r²SCAN's added resistivity is within 40% for nine. For three shallow dopants it's about two to four times smaller than theirs, which we haven't explained."}, "results": {"r²SCAN": {"mean_conductivity_at_300_K_without_free_carriers_W_per_m_K": {"pure": 412, "1e17 per cm³": 406, "1e18 per cm³": 369, "1e19 per cm³": 251, "1e20 per cm³": 99.7, "1e21 per cm³": 27.9}, "defects_per_cm3_that_lower_it_by": {"a tenth": 9.3e+17, "half": 1.9e+19}, "with_1e20_defects_per_cm3": {"fall_at_300_K_percent": 76, "added_thermal_resistivity_at_300_K_m_K_per_kW": 7.6, "conductivity_at_300_K_with_part_of_the_scattering_W_per_m_K": {"the change of mass alone": 166, "the change of the bonds alone": 119}, "other_conductivities_W_per_m_K": {"across c, at 300 K": {"pure": 438, "with_defects": 102}, "along c, at 300 K": {"pure": 360, "with_defects": 95.1}, "at 200 K": {"pure": 898, "with_defects": 140}, "at 400 K": {"pure": 260, "with_defects": 81.7}, "at 600 K": {"pure": 150, "with_defects": 62.4}, "with boundaries that limit free paths to 20 nm, at 300 K": {"pure": 32.1, "with_defects": 21.8}, "with boundaries that limit free paths to 100 nm, at 300 K": {"pure": 93.8, "with_defects": 39.5}, "with boundaries that limit free paths to 1000 nm, at 300 K": {"pure": 233, "with_defects": 55.8}}, "below_which_half_of_the_heat_is_carried_by_relaxation_times_at_300_K": {"frequency_THz": {"pure": 5.1}, "free_path_nm": {"pure": 700}}, "mean_scattering_rates_of_phonons_at_300_K_per_ns": {"2 THz": {"by_their_mass_alone": 0.72, "in_the_pure_crystal": 1.9}, "3 THz": {"in_the_pure_crystal": 6.6}, "4 THz": {"by_the_defects": 440, "by_their_mass_alone": 33, "by_their_bonds_alone": 130, "in_the_pure_crystal": 6.6}, "6 THz": {"by_their_mass_alone": 370, "in_the_pure_crystal": 22}, "8 THz": {"by_the_defects": 170, "by_their_mass_alone": 85, "in_the_pure_crystal": 30}, "12 THz": {"by_the_defects": 150, "by_their_mass_alone": 64, "by_their_bonds_alone": 150, "in_the_pure_crystal": 100}}}, "lowest_resonance": {"frequency_THz": 3.1}, "the_guest's_neighbours": [{"to": "1 C", "distance_Å": 2.13, "stretching_constant_eV_per_Å2": 7.9}, {"to": "2 C", "distance_Å": 2.14, "stretching_constant_eV_per_Å2": 6.4}, {"to": "1 C", "distance_Å": 2.15, "stretching_constant_eV_per_Å2": 5.6}], "Si's_neighbours_in_the_pure_crystal": [{"to": "4 C", "distance_Å": 1.89, "stretching_constant_eV_per_Å2": 10.0}], "principal_stiffnesses_against_moving_that_atom_alone_eV_per_Å2": {"Ag": [10.4, 11.1, 13.4], "Si in the pure crystal": [25.7, 26.5, 26.5]}}, "HSE06": {"no_result": "By the symmetry of its structure in HSE06, some of the guest's principal stiffnesses should be equal, but they came out 12% apart. So the force constants that HSE06 takes from r²SCAN don't fit that structure, and no values are given."}, "PBEsol": {"mean_conductivity_at_300_K_without_free_carriers_W_per_m_K": {"pure": 415, "1e17 per cm³": 408, "1e18 per cm³": 372, "1e19 per cm³": 257, "1e20 per cm³": 106, "1e21 per cm³": 31.9}, "defects_per_cm3_that_lower_it_by": {"a tenth": 9.5e+17, "half": 2e+19}, "with_1e20_defects_per_cm3": {"fall_at_300_K_percent": 74, "added_thermal_resistivity_at_300_K_m_K_per_kW": 7.0, "conductivity_at_300_K_with_part_of_the_scattering_W_per_m_K": {"the change of mass alone": 161, "the change of the bonds alone": 145}, "other_conductivities_W_per_m_K": {"across c, at 300 K": {"pure": 440, "with_defects": 109}, "along c, at 300 K": {"pure": 363, "with_defects": 102}, "at 200 K": {"pure": 888, "with_defects": 153}, "at 400 K": {"pure": 262, "with_defects": 85.3}, "at 600 K": {"pure": 151, "with_defects": 64.0}, "with boundaries that limit free paths to 20 nm, at 300 K": {"pure": 31.6, "with_defects": 21.2}, "with boundaries that limit free paths to 100 nm, at 300 K": {"pure": 92.0, "with_defects": 38.5}, "with boundaries that limit free paths to 1000 nm, at 300 K": {"pure": 230, "with_defects": 56.1}}, "below_which_half_of_the_heat_is_carried_by_relaxation_times_at_300_K": {"frequency_THz": {"pure": 4.9}, "free_path_nm": {"pure": 850}}, "mean_scattering_rates_of_phonons_at_300_K_per_ns": {"2 THz": {"by_their_mass_alone": 0.85, "by_their_bonds_alone": 1.2, "in_the_pure_crystal": 2.2}, "3 THz": {"by_their_mass_alone": 6.6, "by_their_bonds_alone": 7.5, "in_the_pure_crystal": 6.0}, "4 THz": {"by_the_defects": 300, "by_their_mass_alone": 45, "by_their_bonds_alone": 35, "in_the_pure_crystal": 5.8}, "6 THz": {"by_their_mass_alone": 290, "in_the_pure_crystal": 23}, "8 THz": {"by_the_defects": 170, "by_their_mass_alone": 73, "by_their_bonds_alone": 180, "in_the_pure_crystal": 35}, "12 THz": {"by_the_defects": 170, "by_their_mass_alone": 61, "by_their_bonds_alone": 140, "in_the_pure_crystal": 100}}}, "lowest_resonance": {"frequency_THz": 3.3}, "the_guest's_neighbours": [{"to": "2 C", "distance_Å": 2.11, "stretching_constant_eV_per_Å2": 7.4}, {"to": "2 C", "distance_Å": 2.13, "stretching_constant_eV_per_Å2": 6.9}], "Si's_neighbours_in_the_pure_crystal": [{"to": "4 C", "distance_Å": 1.89, "stretching_constant_eV_per_Å2": 10.1}], "principal_stiffnesses_against_moving_that_atom_alone_eV_per_Å2": {"Ag": [10.6, 11.5, 13.5], "Si in the pure crystal": [24.6, 25.3, 25.3]}}}, "structure": {"host": {"cell_in_Å": {"r²SCAN": {"a": 3.076, "c": 10.071}, "HSE06": {"a": 3.069, "c": 10.048}, "PBEsol": {"a": 3.079, "c": 10.08}}, "sites_in_r²SCAN": [["Si", "2a", 0.0, 0.0, 0.0], ["Si", "2b", 0.3333, 0.6667, 0.25], ["C", "2a", 0.0, 0.0, 0.1874], ["C", "2b", 0.3333, 0.6667, 0.4381]], "starting_structure": "a calculated one from the Alexandria database"}, "the_guest's_place_in_r²SCAN_as_fractions_of_the_cell": [0.335, 0.672, 0.253], "nearby_atoms_in_r²SCAN_in_Å_from_the_guest_with_x_along_a_and_y_in_the_plane_of_a_and_b": [["Ag", 0.0, 0.0, 0.0], ["C", 0.01, -0.03, 2.13], ["C", -1.72, 0.99, -0.78], ["C", 1.73, 0.99, -0.77], ["C", 0.0, -2.01, -0.76], ["Si", -1.52, 0.86, 2.52], ["Si", -1.55, 2.66, -0.04], ["Si", 1.53, 0.86, 2.52], ["Si", 1.55, 2.66, -0.04], ["Si", -3.08, -0.01, -0.04], ["Si", 3.09, -0.01, -0.03], ["Si", 0.01, -1.79, 2.53], ["Si", -1.54, -2.69, -0.02], ["Si", 1.55, -2.69, -0.03], ["Si", 0.0, -1.8, -2.58], ["Si", -1.55, 0.89, -2.58], ["Si", 1.55, 0.89, -2.58]]}, "notes": {"on all the methods": ["These values are for this defect alone, spread at random, with no clusters or precipitates. The higher concentrations may be far more than the crystal can dissolve.", "A charged defect comes with free carriers or with other defects that balance its charge, and their own scattering is left out, as is any heat that carriers conduct. For a shallow dopant, the free carriers can scatter more than the dopant does.", "The charge's pull on the ions is included only within the supercell. In 16 tests in r²SCAN, carrying it on to 11 Å by Coulomb's law typically raised the added resistivity by about 10% (from −4 to +21%), so it's probably a little low here, unless other charges screen that pull. The rates at the lowest frequencies typically rose by half, and at most nearly threefold, while some others fell. In 56 more tests it moved the lowest resonance by over 10% in about a tenth, and at most by a factor of two.", "Scattering by the defect's spin, or by its hopping between equivalent distortions, is left out.", "Spin–orbit coupling is left out.", "In r²SCAN, the added resistivity at 1e20 per cm³ changes by 5.3% without the finest mesh of wavevectors, by relaxation times, and by 14% if the second neighbours' own force constants come from the strain alone.", "The pure crystal's own force constants and scattering rates were calculated once beforehand, in 392 core-hours, which the runs below leave out.", "VASP prints its BRMIX warning once in a charged cell's first, rough run, since that starts from neutral atoms' density. That one is harmless."], "on r²SCAN": ["Its highest filled level lies only 0.30 eV below the lowest empty one of that spin. The force constants are sensitive to that gap, and phonons may also scatter by exciting the electrons, which is left out."], "on PBEsol": ["Its highest filled level lies only 0.19 eV below the lowest empty one of that spin. The force constants are sensitive to that gap, and phonons may also scatter by exciting the electrons, which is left out."]}, "run_times": ["r²SCAN relaxation in VASP, 5 runs (72 to 256 atoms): 923 to 4,420 s each on 32 vCPUs (AMD EPYC, Intel Xeon).", "r²SCAN relaxation in VASP (72 atoms): 112 s on 16 vCPUs (Intel Xeon).", "r²SCAN force constants in VASP, 3 runs (72 atoms): 454 to 3,524 s each on 16 vCPUs (AMD EPYC, Intel Xeon).", "the change in the force constants, and the supercell's stability, 5 runs: 1 to 2 s each on 4 vCPUs (AMD EPYC, Intel Xeon).", "r²SCAN force constants in VASP, 5 runs (256 atoms): 3,021 to 4,662 s each on 32 vCPUs (Intel Xeon).", "the change in the force constants, matched between the supercells, 3 runs: 2 s each on 4 vCPUs (Intel Xeon).", "the T-matrix, and the Boltzmann equation in phono3py, 3 runs: 303 to 333 s each on 16 vCPUs (AMD EPYC).", "the scattering's phase shifts, for any resonances, 3 runs: 78 to 80 s each on 16 vCPUs (Intel Xeon).", "HSE06 relaxation in VASP (72 atoms): 1,343 s on 16 vCPUs (Intel Xeon).", "HSE06 single point, with the orbitals' phases, in VASP (72 atoms): 487 s on 16 vCPUs (AMD EPYC).", "HSE06 force constants in VASP, 3 runs (72 atoms): 1,902 to 4,573 s each on 16 vCPUs (AMD EPYC, Intel Xeon).", "PBEsol relaxation in VASP (72 atoms): 349 s on 16 vCPUs (AMD EPYC).", "PBEsol force constants in VASP (72 atoms): 1,007 s on 16 vCPUs (Intel Xeon)."]}